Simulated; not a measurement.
{"formula": "KIO3", "space_group": "R3m", "property": "the electronic and static permittivities, Born charges and optical vibrations at Γ", "method": {"name": "the dielectric response, starting from the crystal as relaxed in revPBE+D3", "program": "our DFT code", "run_in": "revPBE+D3", "as_run": ["Our DFT code calculated the response to a field and the vibrations at Γ by perturbation theory in revPBE+D3, for the relaxed crystal."], "by_quantity": ["birefringence: revPBE+D3, of the electrons alone, at long wavelengths; in size", "refractive index: revPBE+D3, of the electrons alone, at long wavelengths"], "in_general": "Perturbation theory gives the electronic permittivity and, except in most magnets, the Born charges. Where it can't take the ground state's functional, another stands in. Harmonic vibrations give the ions' part. Against measurements, r²SCAN's electronic permittivity was typically 5% off (HSE06's 2%), at worst 31% high or 66% low, and the top frequency 3%. Across 120 crystals, r²SCAN's static permittivity was typically 4% off below 20, and 21% above. Our DFT code gives the electrons' response and force constants. A repeat uses VASP. Our own scripts take slopes where runs give only forces or Berry phases, impose symmetry and sum rules, find the modes, and apply Gonze and Lee's formulas.", "caveats": ["At room temperature the crystal is triclinic, so a measurement may be of that form and not of this one."]}, "notes": ["Our DFT code calculated the response to a field and the vibrations at Γ by perturbation theory in revPBE+D3, for the relaxed crystal."], "structure": {"cell": {"a": 6.265, "c": 8.001}, "sites": [["K", "3a", 0, 0, 0], ["I", "3a", 0, 0, 0.4983], ["O", "9b", 0.1502, 0.8498, 0.3907]], "relaxed_in": "revPBE+D3", "starting_structure": "a calculated one from the Materials Project"}, "values": {"electronic_permittivity": 3.71, "static_permittivity": 9.1, "refractive_index": 1.926, "birefringence": 0.148, "lowest_optical_vibration_at_Γ_in_cm⁻¹": 93, "highest_vibration_at_Γ_without_the_longitudinal_shift_in_cm⁻¹": 701, "highest_vibration_at_Γ_with_the_longitudinal_shift_in_cm⁻¹": 764}, "notes_on_the_results": {"notes": ["Electronic permittivity ε∞, with the ions held: 3.90 in the plane of a and b and 3.33 along c, with a mean of 3.71. Well below the gap and above the vibrations, the mean gives a refractive index of 1.926, and the birefringence is 0.148, with the lower index for a field along c.", "Born charges in e, as means over directions: K +1.25, I +3.81 (principal values +3.00, +4.22 and +4.22), O −1.69 (principal values −3.19, −0.95 and −0.93). For a shift and a field along c they are +1.20, +3.00 and −1.40.", "Static permittivity, with the ions free and the cell held: 9.70 in the plane of a and b and 7.78 along c, with a mean of 9.06. Of the 5.35 that the ions add to the mean, 2.69 comes from the vibration at 95 cm⁻¹ (kinetic energy 80% K and 11% O), 1.04 from that at 93 cm⁻¹ (82% K and 13% I) and 0.79 from that at 666 cm⁻¹ (87% O and 13% I). The polar vibrations' mean frequency, weighted by what each adds and taken over inverse squares, is 111 cm⁻¹.", "Optical vibrations at Γ, without the longitudinal shift, in cm⁻¹: 93*, 95* (×2), 107, 162* (×2), 272* (×2), 315*, 666* (×2), 701*. Those marked * are infrared-active. The lowest one's kinetic energy is 82% K and 13% I, and the highest one's 92% O. With the field that a long polar wave brings, the highest frequency in any direction is 764 cm⁻¹, and that vibration's kinetic energy is 87% O and 13% I."]}, "run_times": {"this_calculation": ["Our DFT code, revPBE+D3 DFPT Γ-point phonons, permittivity and Born charges with their ground state (5 atoms, 196 k-points, 784-point k-mesh for the field's response in a reduced basis): 65 s on 4 vCPUs (AMD EPYC)."]}}